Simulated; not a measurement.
{"formula": "Hg2TeI", "space_group": "Ima2", "property": "orbital make-up of the electronic states", "method": {"name": "r²SCAN+rVV10, with Löwdin's projections of the states", "program": "our DFT code", "known_error": "In our tests on 61 crystals, our DFT code and VASP agreed within 0.05 eV on a centre and 1 point on a share nine times in ten, but another choice of orbitals often changes a share by 10 to 60% of itself, and typically moves a centre by 0.1 eV, or by 0.3 for an early metal's d and 0.7 for a metal's p."}, "notes": ["Our DFT code projects the states on free atoms' orbitals, made orthogonal by Löwdin's method, and our own script averages over energy, so counts and shares are approximate.", "A shell's centre is the mean energy of the middle 80% of its filled states, over all its element's atoms, and its marks are the means around their 10% and 90% points. Its count includes its share of the bonds, so a formally empty shell has one too.", "Energies are from the Fermi level, and states are counted down to −17 eV. A shell may have gaps between its marks, so its centre is a mean and needn't be a level. Weight in a distant band can pull a mark far out, and the centre too.", "Densities of states are of both spins, and are converged to about 5%, except beside narrow peaks and in dips. Those at the Fermi level are averaged over about 0.1 eV, so beside a steep edge they take in its tail.", "These states are calculated without spin–orbit coupling, which would split Hg 5d, I 5p and Te 5p."], "caution": "Some of these results are doubtful; see the notes after them.", "structure": {"cell": {"a": 7.046, "b": 6.917, "c": 11.458}, "sites": [["Hg", "4a", 0, 0, 0], ["Hg", "4b", 0.25, 0.1817, 0.2842], ["Te", "4b", 0.25, 0.2098, 0.5392], ["I", "4b", 0.25, 0.7088, 0.2944]], "relaxed_in": "r²SCAN+rVV10", "starting_structure": "a calculated one from the Alexandria database"}, "values": {"filled_shells": {"Hg 5d": {"electrons_per_atom": 10.0, "centre_eV": -7.25, "lower_mark_eV": -8.1, "upper_mark_eV": -6.5}, "Te 5s": {"electrons_per_atom": 1.9, "centre_eV": -12.22, "lower_mark_eV": -13.1, "upper_mark_eV": -6.9}, "Te 5p": {"electrons_per_atom": 4.5, "centre_eV": -3.65, "lower_mark_eV": null, "upper_mark_eV": -1.8}, "I 5p": {"electrons_per_atom": 5.7, "centre_eV": -2.48, "lower_mark_eV": -4.7, "upper_mark_eV": -1.6}}, "states_at_the_fermi_level_per_eV_per_atom": 0.091, "mean_states_per_eV_per_atom_in_ranges_from_the_fermi_level": {"−1.5 to 0 eV": 0.16, "−0.3 to 0 eV": 0.12, "0 to 0.3 eV": 0.1, "0 to 1.5 eV": 0.32}, "shares_at_the_fermi_level_percent": {"Te 5p": 32, "I 5p": 10, "Hg 5d": 1, "Te 5s": 1, "the rest": 55}, "states_at_the_fermi_level_per_eV_per_atom_of_its_element": {"Hg 5d": 0.002, "Te 5s": 0.004, "Te 5p": 0.12, "I 5p": 0.037}}, "ground_state": {"method": "r²SCAN+rVV10", "program": "our DFT code", "energy_above_hull_meV_per_atom": 94, "magnetic_order": "none"}, "notes_on_the_results": {"notes": ["Part of Te 5p lies far down, among the s bands, which pull its lower mark down to −7.0 eV, so that isn't given as a value.", "Within 1.5 eV of the Fermi level the density of states, per eV and atom and averaged over about 0.1 eV, is highest (0.54) at the upper end of that range. Within 1.5 eV of the Fermi level it is lowest (0.073) at +0.05 eV.", "The rest of the states lies in shells that aren't named, such as most elements' outer s, or in no orbital, as between the atoms. At the Fermi level it is so large that the named shells are a poor description. Most metals' empty p shells aren't projected on, so their neighbours' counts and shares take in part of that weight."]}, "run_times": {"this_property": ["Our DFT code, r²SCAN+rVV10 single point with density of states (8 atoms, 6×6×6 k-mesh, 12×12×12 k-mesh for the density of states): 1.8 min on 16 vCPUs (Intel Xeon)."]}}